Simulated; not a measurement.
{"formula": "K2Pd(NO3)4", "space_group": "P2_1/c", "property": "orbital make-up of the electronic states", "method": {"name": "r²SCAN, with Löwdin's projections of the states", "program": "our DFT code", "known_error": "In our tests on 61 crystals, our DFT code and VASP agreed within 0.05 eV on a centre and 1 point on a share nine times in ten, but another choice of orbitals often changes a share by 10 to 60% of itself, and typically moves a centre by 0.1 eV, or by 0.3 for an early metal's d and 0.7 for a metal's p."}, "notes": ["Our DFT code projects the states on free atoms' orbitals, made orthogonal by Löwdin's method, and our own script averages over energy, so counts and shares are approximate.", "A shell's centre is the mean energy of the middle 80% of its filled states, over all its element's atoms, and its marks are the means around their 10% and 90% points. Its count includes its share of the bonds, so a formally empty shell has one too.", "What a shell has below the lowest energy that is counted, as in the 2s bands of N, O and F, is left out, so its count can be short.", "Energies are from the valence-band top, and states are counted down to −12 eV, or −17 for K 3p. A shell may have gaps between its marks, so its centre is a mean and needn't be a level. Weight in a distant band can pull a mark far out, and the centre too.", "The shares of the highest filled and the lowest empty state are means over any states that are degenerate with them. Those within 0.3 eV can differ, since a flatter band nearby can outweigh that state.", "The rest of the states lies in shells that aren't named, such as most elements' outer s, or in no orbital, as between the atoms. Most metals' empty p shells aren't projected on, so their neighbours' counts and shares take in part of that weight.", "The remaining notes are on the crystal's structure and ground state.", "In our tests on compounds of Rh, Ir, Pd, Pt or Au with oxygen or a halogen, the gap in r²SCAN was typically 30 to 50% narrower than HSE06's, which may itself be too wide."], "values": {"filled_shells": {"K 3p": {"electrons_per_atom": 6.0, "centre_eV": -11.84, "lower_mark_eV": -11.9, "upper_mark_eV": -11.5}, "Pd 4d": {"electrons_per_atom": 8.6, "centre_eV": -1.53, "lower_mark_eV": -5.2, "upper_mark_eV": -0.2}, "N 2p": {"electrons_per_atom": 1.8, "centre_eV": -8.5, "lower_mark_eV": -9.0, "upper_mark_eV": -7.8}, "O 2p": {"electrons_per_atom": 4.5, "centre_eV": -4.02, "lower_mark_eV": -9.1, "upper_mark_eV": -1.3}}, "shares_within_0.3_eV_of_the_valence_band_top_percent": {"Pd 4d": 59, "O 2p": 34, "the rest": 7}, "shares_within_0.3_eV_of_the_conduction_band_bottom_percent": {"Pd 4d": 53, "O 2p": 38, "N 2p": 1, "the rest": 7}, "shares_of_the_highest_filled_state_percent": {"Pd 4d": 58, "O 2p": 35, "the rest": 7}, "shares_of_the_lowest_empty_state_percent": {"Pd 4d": 53, "O 2p": 38, "N 2p": 1, "the rest": 8}}, "structure": {"cell": {"a": 7.904, "b": 15.42, "c": 9.651, "beta": 90.71}, "sites": [["K", "4e", 0.2324, 0.1608, 0.4883], ["K", "4e", 0.2543, 0.5946, 0.4494], ["Pd", "4e", 0.2631, 0.6228, 0.8165], ["N", "4e", 0.0576, 0.0441, 0.7469], ["N", "4e", 0.0995, 0.7278, 0.199], ["N", "4e", 0.4267, 0.1949, 0.7884], ["N", "4e", 0.4243, 0.0384, 0.2561], ["O", "4e", 0.0182, 0.5206, 0.6493], ["O", "4e", 0.0214, 0.5902, 0.848], ["O", "4e", 0.0462, 0.6528, 0.2035], ["O", "4e", 0.069, 0.7214, 0.6041], ["O", "4e", 0.2064, 0.0274, 0.7238], ["O", "4e", 0.1939, 0.748, 0.8045], ["O", "4e", 0.2795, 0.22, 0.7732], ["O", "4e", 0.3346, 0.0009, 0.3525], ["O", "4e", 0.4473, 0.001, 0.1454], ["O", "4e", 0.4921, 0.7011, 0.603], ["O", "4e", 0.4804, 0.1107, 0.2838], ["O", "4e", 0.4944, 0.1601, 0.6789]], "relaxed_in": "r²SCAN", "starting_structure": "a measured one from the Crystallography Open Database"}, "ground_state": {"method": "r²SCAN", "program": "our DFT code", "energy_above_hull_meV_per_atom": 0, "magnetic_order": "none"}, "notes_on_the_results": {"notes": ["The highest energy at which K 3p holds most of the states is −11.76 eV, and the next band begins 0.45 eV above that."]}, "run_times": {"this_property": ["Our DFT code, r²SCAN single point with density of states (76 atoms, 36 k-points, 168-point k-mesh for the density of states): 7.0 min on 16 vCPUs (AMD EPYC)."]}}